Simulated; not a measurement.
{"formula": "KCuF3", "space_group": "I4/mcm", "property": "infrared spectrum", "method": {"name": "r²SCAN, from the harmonic vibrations at Γ and the Born charges, with those charges from Berry phases, and with the electronic permittivity in HSE06", "program": "dft", "known_error": "In our tests of r²SCAN on 200 measured infrared and Raman lines of 41 crystals, half of the frequencies were within 1.6% and nine in ten within 7%, soft ones worst, but no intensity was compared with a measurement; none of those tests was on a magnet."}, "notes": ["In our tests HSE06's electronic permittivity was 5% below the measured one in MnO, and 7 to 25% below PBEsol+U's in four oxides.", "Only a few kinds of bond are examined in naming a mode's motion, so it may also stretch others.", "The lines are at their harmonic, transverse frequencies. Stability away from Γ wasn't calculated. Intensities are areas, averaged over directions and for a mole of the formula as it's written. A relative one has the largest as 100, and is null where symmetry forbids the line. Brackets give the direction of the field that is absorbed. Only the main shares of the kinetic energy are given.", "The remaining notes are on the crystal's structure and ground state.", "r²SCAN can choose the wrong magnetic order, or give one to a crystal that really has none."], "caution": "The crystal's structure or ground state is in some doubt; see the notes after the results.", "structure": {"cell": {"a": 5.828, "c": 7.812}, "sites": [["K", "4a", 0, 0, 0.25], ["Cu", "4d", 0, 0.5, 0], ["F", "4b", 0, 0.5, 0.25], ["F", "8h", 0.2287, 0.7287, 0]], "relaxed_in": "r²SCAN", "starting_structure": "a measured one from the Crystallography Open Database"}, "values": {"infrared_active_lines": 8, "strongest_line_cm-1": 492, "its_intensity_km_per_mol": 338, "total_intensity_km_per_mol": 983, "highest_polar_longitudinal_frequency_cm-1": 565, "lines": [{"frequency_cm-1": 56, "symmetry": "Eg", "relative_intensity": null, "raman_active": true, "kinetic_energy": "F 99%"}, {"frequency_cm-1": 80, "symmetry": "B1g", "relative_intensity": null, "raman_active": true, "kinetic_energy": "F 100%"}, {"frequency_cm-1": 126, "symmetry": "Eu (⊥ c)", "relative_intensity": 29, "raman_active": false, "kinetic_energy": "K 73%, F 15%"}, {"frequency_cm-1": 127, "symmetry": "Eg", "relative_intensity": null, "raman_active": true, "kinetic_energy": "K 99%"}, {"frequency_cm-1": 129, "symmetry": "A2u (∥ c)", "relative_intensity": 11, "raman_active": false, "kinetic_energy": "K 75%, Cu 15%"}, {"frequency_cm-1": 137, "symmetry": "A2g", "relative_intensity": null, "raman_active": false, "kinetic_energy": "K 100%"}, {"frequency_cm-1": 164, "symmetry": "Eu (⊥ c)", "relative_intensity": 0, "raman_active": false, "kinetic_energy": "F 67%, Cu 30%"}, {"frequency_cm-1": 185, "symmetry": "B1u", "relative_intensity": null, "raman_active": false, "kinetic_energy": "F 91%"}, {"frequency_cm-1": 199, "symmetry": "Eu (⊥ c)", "relative_intensity": 34, "raman_active": false, "kinetic_energy": "Cu 55%, F 45%"}, {"frequency_cm-1": 215, "symmetry": "A2g", "relative_intensity": null, "raman_active": false, "kinetic_energy": "F 100%"}, {"frequency_cm-1": 239, "symmetry": "Eu (⊥ c)", "relative_intensity": 21, "raman_active": false, "kinetic_energy": "F 67%, Cu 33%"}, {"frequency_cm-1": 239, "symmetry": "A2u (∥ c)", "relative_intensity": 31, "raman_active": false, "kinetic_energy": "F 71%, Cu 29%"}, {"frequency_cm-1": 249, "symmetry": "Eg", "relative_intensity": null, "raman_active": true, "kinetic_energy": "F 100%"}, {"frequency_cm-1": 277, "symmetry": "B2g", "relative_intensity": null, "raman_active": true, "kinetic_energy": "F 100%", "motion": "stretches Cu–F"}, {"frequency_cm-1": 292, "symmetry": "B1u", "relative_intensity": null, "raman_active": false, "kinetic_energy": "Cu 91%"}, {"frequency_cm-1": 357, "symmetry": "A1g", "relative_intensity": null, "raman_active": true, "kinetic_energy": "F 100%", "motion": "stretches Cu–F"}, {"frequency_cm-1": 487, "symmetry": "A2u (∥ c)", "relative_intensity": 64, "raman_active": false, "kinetic_energy": "F 84%, Cu 16%", "motion": "stretches Cu–F"}, {"frequency_cm-1": 492, "symmetry": "Eu (⊥ c)", "relative_intensity": 100, "raman_active": false, "kinetic_energy": "F 70%, Cu 30%", "motion": "stretches Cu–F"}, {"frequency_cm-1": 496, "symmetry": "B2g", "relative_intensity": null, "raman_active": true, "kinetic_energy": "F 100%", "motion": "stretches Cu–F"}]}, "ground_state": {"method": "r²SCAN", "program": "dft", "energy_above_hull_meV_per_atom": 0, "magnetic_order": "antiferromagnetic"}, "notes_on_the_results": {"notes": ["By symmetry, the optical modes are A1g + B1g + 2B2g + 3Eg, seen in Raman spectra alone; 3A2u + 5Eu, seen in infrared spectra alone; and 2A2g + 2B1u, seen in neither.", "The Born charges, as means over directions and each element's atoms, are 1.20 for K, 2.11 for Cu and −1.10 for F. A line's dipole needn't follow from the mean Born charges, since their principal values run from 1.60 to 2.44 for Cu and from −1.86 to −0.69 for F.", "The remaining notes are on the crystal's structure and ground state.", "Without a U, the gap in r²SCAN of a compound with moments on an open d shell can be several times too narrow."]}, "run_times": {"this_property": ["r²SCAN finite-difference Γ-point phonons with their ground state (20 atoms, 96 k-points, spin-polarised): 15 min on 16 vCPUs (Intel Xeon).", "r²SCAN single point with Berry-phase polarisation, 10 runs (20 atoms, 245 k-points, spin-polarised): 71 s to 3.6 min each on 16 vCPUs, summing to 21 min.", "HSE06 single point (20 atoms, 36 k-points, spin-polarised): 76 s on 16 vCPUs (Intel Xeon).", "HSE06 DFPT permittivity and Born charges with their ground state (20 atoms, 36 k-points, spin-polarised): 13 min on 32 vCPUs (Intel Xeon).", "Together these used 17 vCPU-hours."]}}